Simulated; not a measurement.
{"formula": "KPbCrCl6", "space_group": "P312", "property": "relaxed structure and formation energy", "method": {"name": "r²SCAN+U+rVV10 (U = 1 eV on Cr)", "program": "dft", "known_error": "On oxides and halides with a U in our tests, it missed measured formation enthalpies by 0.03 eV per atom and volumes by 2% on average. Its competing phases and elements may have used any of our builds. Put on one zero, their energies agreed within 0.13 meV per atom in nine of ten, but about one magnetic run in fifty ended in another state."}, "notes": ["A learned potential took the relaxation's first steps, and DFT finished it. No distortion of lower symmetry was looked for, except any that an order of spins or orbitals brings, so the crystal may be unstable against one.", "The values with spin–orbit coupling rest on a further run, with no atom moved and the spins started along c. All the others leave it out. In our tests on four compounds of Pb, formation energies lay 0.12 eV per atom below measured enthalpies on average without the coupling, and 0.03 below with it.", "The hull is built from a list of measured and predicted phases of these elements, in the same method. Most of those were relaxed by a learned potential and then loosely by DFT, which in a few left the potential's cell as it was.", "The energies of the metals with a U, and of O₂, F₂ and Cl₂, each have a shift that is fitted to measured formation enthalpies.", "The formation energy is relative to bcc K, fcc Pb, Cr's fitted energy and Cl₂'s fitted energy.", "Our list of phases has no other structure of this formula, so none was compared.", "Its gap is called direct or indirect in the zone of the magnetic cell, which is twice as large as the crystal's primitive cell and folds its bands.", "In our tests on five chlorides and bromides, the gap in r²SCAN with a U was up to 1.5 eV too narrow.", "r²SCAN+U+rVV10 can choose the wrong magnetic order, or give one to a crystal that really has none."], "values": {"formation_energy_eV_per_atom": -1.555, "energy_above_hull_meV_per_atom": 58, "band_gap_eV": 2.44, "gap_is_direct": false, "least_direct_gap_eV": 2.46, "density_g_per_cm3": 3.24, "volume_Å3_per_atom": 29.07, "magnetic_order": "antiferromagnetic", "kind_of_order_is_decided_in_this_method": true, "net_moment_μB_per_formula_unit": 0.0, "formation_energy_with_spin_orbit_eV_per_atom": -1.52, "band_gap_with_spin_orbit_eV": 2.41, "dimensions_of_bonding": 3, "is_polar": false, "nearest_neighbours_Å": {"Cr–Cl": 2.37, "Pb–Cl": 2.87, "K–Cl": 3.09}, "neighbours": {"K": "6 Cl at 3.09 Å [KCl₆ octahedron, angles 81 to 98°]", "Pb": "6 Cl at 2.87 Å [PbCl₆ octahedron, angles 72 to 98°]", "Cr": "6 Cl at 2.37 Å [CrCl₆ octahedron]", "Cl": "1 Cr at 2.37 Å, 1 Pb at 2.87 Å and 1 K at 3.09 Å"}, "shortest_distances_of_other_pairs_Å": {"Pb–Cr": 4.0}, "lowest_mixture_of_other_formulas": [{"formula": "K3Cr2Cl9", "space_group": "P6_3/mmc", "share_of_atoms": 0.518, "formation_energy_eV_per_atom": -1.809, "structure_is_by_analogy": true}, {"formula": "PbCl2", "space_group": "Pnma", "share_of_atoms": 0.333, "formation_energy_eV_per_atom": -1.389, "structure_is_from": "the Materials Project"}, {"formula": "CrCl3", "space_group": "R-3", "share_of_atoms": 0.148, "formation_energy_eV_per_atom": -1.428, "structure_is_from": "the Materials Project"}], "energy_above_that_mixture_meV_per_atom": 58}, "structure": {"cell": {"a": 6.927, "c": 6.296}, "sites": [["K", "1a", 0, 0, 0], ["Pb", "1d", "1/3", "2/3", 0.5], ["Cr", "1f", "2/3", "1/3", 0.5], ["Cl", "6l", 0.3922, 0.0551, 0.7215]], "relaxed_in": "r²SCAN+U+rVV10 (U = 1 eV on Cr)", "before_relaxation": {"source": "a calculated one from the Alexandria database", "space_group": "P312", "cell": {"a": 6.999, "c": 6.641}, "sites": [["K", "1a", 0, 0, 0], ["Pb", "1d", "1/3", "2/3", 0.5], ["Cr", "1f", "2/3", "1/3", 0.5], ["Cl", "6l", 0.3947, 0.0565, 0.7108]]}}, "notes_on_the_results": {"notes": ["Through its 6 Cl, Pb shares edges with 3 Cr. Through its 6 Cl, Cr shares edges with 3 Pb. That count leaves out K.", "Occupations of the d shells' natural orbitals, out of 1 for each spin, with U = 1 eV on Cr: Cr, majority 0.98 × 3, 0.36 × 2 and minority 0.25 × 2, 0.08 × 3."]}, "run_times": {"relaxation_and_ground_state": ["The learned potential PET-OMat, first guess at the structure, which DFT may not use (9 atoms): 11 s on 4 vCPUs (AMD EPYC).", "r²SCAN+U+rVV10 single point, 6 runs: from 13 s (9 atoms, 36 k-points, light settings) to 29 s (9 atoms, 150 k-points, spin-polarised) on 4 vCPUs (Intel Xeon), summing to 1.8 min.", "r²SCAN+U+rVV10 single point, 4 runs (spin-polarised): from 6 s (9 atoms, 192 k-points) to 34 s (18 atoms, 96 k-points) on 16 vCPUs, summing to 72 s.", "r²SCAN+U+rVV10 relaxation (9 atoms, 4×4×4 k-mesh, spin-polarised, 6 steps): 17 s on 16 vCPUs (Intel Xeon).", "r²SCAN+U+rVV10 single point with band energies, 4 runs (18 atoms, spin-polarised): from 19 s (18 k-points, bands at 11 k-points) to 97 s (96 k-points, bands at 50 k-points) on 16 vCPUs, summing to 3.4 min.", "r²SCAN+U+rVV10+SOC single point with band energies (18 atoms, 18 k-points, bands at 11 k-points): 76 s on 16 vCPUs (Intel Xeon).", "Together these used 1.8 vCPU-hours."]}}